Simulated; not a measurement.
{"material": "amorphous In₆Se₆₇S₂₇", "nominal_atomic_percent": {"In": 6.0, "S": 27.0, "Se": 67.0}, "how_its_cells_were_made": "A learned potential (a NEP) cooled 6 melts of about 100 atoms (starting temperature 1200 K) at 0.7 K/ps, under 0.3 GPa, and another, PET-MAD, annealed them. VASP, in r²SCAN+rVV10 without spin, then relaxed each glass's atoms and volume at 0 K. The melts were cooled under a load, which was chosen to bring six trial glasses near their measured densities. So fast a quench leaves more disorder than a real glass has, and the composition may really crystallise or unmix.", "cell": "Number 6 of 6. One cell's values scatter about the glass's.", "atoms_in_the_cell": {"In": 6, "S": 27, "Se": 67}, "structure": {"method": "A learned potential's quench, last relaxed in r²SCAN+rVV10 by our DFT code.", "cubic_cell_side_angstrom": 14.308, "positions_angstrom": {"In": [[8.88, 11.24, 4.07], [5.58, 8.7, 4.13], [7.5, 8.71, 0.73], [8.89, 12.09, 0.26], [5.62, 11.43, 1.41], [8.18, 0.69, 3.08]], "S": [[0.86, 14.06, 7.1], [6.31, 13.89, 6.11], [0.14, 2.3, 9.83], [1.01, 1.91, 3.66], [11.5, 14.16, 8.62], [5.11, 11.46, 9.94], [6.21, 7.38, 8.02], [7.21, 13.62, 1.22], [3.32, 7.08, 11.7], [10.45, 4.94, 5.45], [12.92, 12.46, 1.46], [5.39, 1.97, 8.18], [2.93, 1.23, 3.66], [0.57, 7.68, 8.7], [2.13, 7.07, 13.38], [4.72, 8.55, 11.94], [11.03, 3.75, 10.4], [3.5, 4.45, 7.02], [10.73, 0.24, 12.29], [8.82, 12.09, 8.11], [11.69, 4.68, 2.07], [12.06, 5.52, 9.84], [14.2, 11.94, 2.95], [1.57, 12.98, 11.39], [11.51, 6.24, 6.59], [14.29, 6.47, 3.51], [3.69, 2.78, 13.33]], "Se": [[3.24, 12.5, 1.27], [11.44, 8.7, 12.35], [6.88, 0.3, 8.13], [9.25, 3.76, 6.95], [5.04, 8.67, 1.5], [12.97, 9.91, 11.0], [3.68, 10.45, 11.26], [6.41, 9.44, 7.05], [9.19, 0.49, 10.74], [2.32, 8.95, 8.27], [9.55, 10.04, 1.8], [11.89, 1.17, 6.9], [10.86, 12.44, 12.94], [5.52, 0.34, 11.22], [13.51, 3.79, 12.99], [8.29, 6.86, 7.85], [11.0, 12.17, 7.72], [0.26, 12.1, 7.98], [2.13, 9.45, 5.96], [9.72, 1.62, 6.09], [7.67, 3.8, 12.2], [5.06, 4.51, 3.25], [2.14, 10.75, 0.08], [13.09, 8.98, 8.84], [6.55, 3.74, 8.71], [13.87, 5.0, 1.92], [3.05, 13.93, 6.78], [14.06, 12.92, 10.13], [6.67, 5.14, 4.75], [8.43, 3.17, 2.09], [6.22, 11.27, 4.03], [7.44, 0.93, 12.37], [0.47, 8.3, 2.35], [3.24, 7.76, 4.79], [0.64, 12.14, 13.29], [6.36, 1.37, 4.82], [11.29, 1.38, 1.08], [5.76, 4.13, 10.92], [8.92, 6.64, 0.07], [1.81, 4.88, 5.68], [6.88, 10.76, 13.44], [6.33, 3.8, 1.28], [12.92, 5.08, 7.9], [11.44, 2.71, 3.04], [3.03, 13.48, 4.47], [7.84, 9.35, 10.46], [10.14, 9.71, 5.78], [3.18, 5.93, 0.68], [9.37, 7.69, 9.89], [13.25, 11.83, 4.94], [2.32, 3.74, 0.45], [13.32, 0.28, 0.83], [4.73, 10.89, 7.79], [4.34, 13.72, 13.17], [10.04, 13.52, 4.02], [8.82, 11.49, 10.24], [12.26, 9.64, 4.79], [14.09, 1.8, 11.95], [7.71, 7.21, 4.19], [7.94, 6.27, 12.34], [0.55, 2.87, 5.62], [12.66, 8.74, 1.48], [4.98, 1.35, 0.16], [2.82, 4.61, 9.11], [12.62, 7.34, 13.83], [2.34, 2.37, 9.67], [11.15, 3.94, 12.56]]}}, "density": {"method": "The volume that VASP's r²SCAN+rVV10 gave after the learned potential's quench.", "known_error": "It was about 4% under the measured density in 32 chalcogenide glasses and films.", "g_per_cm3": 3.88}, "thermal_conductivity": {"method": "Calculated by the harmonic theory of Allen and Feldman, in r²SCAN+rVV10 without spin, by our plane-wave PAW DFT code. That relaxed the cell's atoms again at its volume, to 0.003 eV/Å, and found its force constants by perturbation theory, at 300 eV and Γ. They were interpolated to 4×4×4 wavevectors. The long-ranged forces of the Born charges are left out in this cell, where the filled and empty levels at that k-point, which may be a defect's, lie within 0.5 eV, and the levels there are smeared by 0.05 eV. A mode's diffusivity sums its couplings to the others by the heat flux, and we gave that sum's delta function a Gaussian's standard deviation of 0.39 meV, which is four spacings of the lower half of the modes. The modes have Bose–Einstein statistics, and the structure is frozen at every temperature. Anharmonicity, the long free paths of sound waves, any electrons' heat and a film's interfaces are left out.", "known_error": "It usually reads low, and it failed its check on changes. For about 35 chalcogenide glasses and films at room temperature, it gave a median of about 0.75 of the measured value, and 0.6 to 1.15 for eight in ten. Most bulk selenides read about 0.7, as did Ge₂Sb₂Te₅, the best-measured film, while one laboratory's films and two Te-rich glasses mostly read high. It followed the changes among bulk Ge–Ga–Se glasses, but among like tellurides it did worse than assuming none. Other temperatures are unchecked, and many such glasses soften or crystallise below 600 K.", "at_300_k_w_per_m_k": 0.134, "along_x_y_and_z_at_300_k_w_per_m_k": [0.113, 0.14, 0.149], "by_temperature_w_per_m_k": {"100 K": 0.126, "150 K": 0.13, "200 K": 0.132, "250 K": 0.133, "300 K": 0.134, "400 K": 0.134, "500 K": 0.135, "600 K": 0.135}}, "run_times": ["r²SCAN+rVV10 relaxation, perturbation theory and Allen–Feldman sums in our DFT code (100 atoms): 895 s on 16 vCPUs (AMD EPYC)."]}